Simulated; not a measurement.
{"formula": "MgHf4Zn", "space_group": "P4/mmm", "property": "orbital make-up of the electronic states", "method": {"name": "r²SCAN, with Löwdin's projections of the states", "program": "our DFT code", "known_error": "In our tests on 61 crystals, our DFT code and VASP agreed within 0.05 eV on a centre and 1 point on a share nine times in ten, but another choice of orbitals often changes a share by 10 to 60% of itself, and typically moves a centre by 0.1 eV, or by 0.3 for an early metal's d and 0.7 for a metal's p."}, "notes": ["Our DFT code projects the states on free atoms' orbitals, made orthogonal by Löwdin's method, and our own script averages over energy, so counts and shares are approximate.", "A shell's centre is the mean energy of the middle 80% of its filled states, over all its element's atoms, and its marks are the means around their 10% and 90% points. Its count includes its share of the bonds, so a formally empty shell has one too.", "In our tests against measurement (in arXiv:1505.05245 and arXiv:2007.11150), r²SCAN put the d states of Zn and Cd 1.6 to 3.2 eV too high.", "Energies are from the Fermi level, and states are counted down to −17 eV. A shell may have gaps between its marks, so its centre is a mean and needn't be a level. Weight in a distant band can pull a mark far out, and the centre too.", "Densities of states are of both spins, and are converged to about 5%, except beside narrow peaks and in dips. Those at the Fermi level are averaged over about 0.1 eV, so beside a steep edge they take in its tail.", "The rest of the states lies in shells that aren't named, such as most elements' outer s, or in no orbital, as between the atoms. Most metals' empty p shells aren't projected on, so their neighbours' counts and shares take in part of that weight.", "These states are calculated without spin–orbit coupling, which would split Hf 5d."], "structure": {"cell": {"a": 3.189, "c": 12.385}, "sites": [["Mg", "1a", 0, 0, 0], ["Hf", "2g", 0, 0, 0.3558], ["Hf", "2h", 0.5, 0.5, 0.1883], ["Zn", "1d", 0.5, 0.5, 0.5]], "relaxed_in": "r²SCAN", "starting_structure": "a calculated one from the Alexandria database"}, "values": {"filled_shells": {"Hf 5d": {"electrons_per_atom": 3.2, "centre_eV": -1.79, "lower_mark_eV": -3.9, "upper_mark_eV": -0.5}, "Zn 3d": {"electrons_per_atom": 9.9, "centre_eV": -7.45, "lower_mark_eV": -7.6, "upper_mark_eV": -7.3}}, "states_at_the_fermi_level_per_eV_per_atom": 0.72, "mean_states_per_eV_per_atom_in_ranges_from_the_fermi_level": {"−1.5 to 0 eV": 0.83, "−0.3 to 0 eV": 0.58, "0 to 0.3 eV": 0.63, "0 to 1.5 eV": 0.8}, "shares_at_the_fermi_level_percent": {"Hf 5d": 78, "the rest": 21}, "states_at_the_fermi_level_per_eV_per_atom_of_its_element": {"Hf 5d": 0.85, "Zn 3d": 0.019}}, "ground_state": {"method": "r²SCAN", "program": "our DFT code", "energy_above_hull_meV_per_atom": 21, "magnetic_order": "none"}, "notes_on_the_results": {"notes": ["Within 1.5 eV of the Fermi level the density of states, per eV and atom and averaged over about 0.1 eV, is highest (1.48) at −1.15 eV. It stays above half of that from −1.88 to −0.88 eV, which reaches beyond those 1.5 eV. Within 1.5 eV of the Fermi level it is lowest (0.42) at −0.30 eV."]}, "run_times": {"this_property": ["Our DFT code, r²SCAN single point with density of states (6 atoms, 363 k-points, 2,646-point k-mesh for the density of states): 45 s on 4 vCPUs (AMD EPYC)."]}}